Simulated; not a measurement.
{"formula": "Zr3N4", "space_group": "Pnma", "property": "surface energy and band edges", "of": {"face": "(1 0 1)", "termination": "ZrN, with N at 0.42 Å beneath it as cut"}, "method": {"name": "r²SCAN on a slab, with HSE06 for the band edges that are marked so", "program": "dft", "known_error": "In our tests on ten faces, ionisation energies were on average 0.4 eV off in HSE06 and 0.8 in r²SCAN, and up to 1.1 and 1.7 too low (MgO), and seven faces' affinities 0.3 and 0.4 eV off on average, and up to 0.9 and 1.2; the surface energy is untested."}, "notes": ["The band edges are the crystal's own, and leave out the face's states in the gap.", "The cut parts a slightly buckled plane of atoms, and a face that ends in the whole plane can have very different values.", "The cut breaks 20.9 Zr–N (2.18 to 2.22 Å) bonds per nm², for the two new faces together.", "The slab is bare and stoichiometric. A learned potential (PET-OMat) chose its cut and starting positions, from which r²SCAN relaxed it, with its middle held. A reconstruction may have been missed.", "The remaining notes are on the crystal's structure and ground state.", "The gap in r²SCAN is typically 20 to 30% too narrow, by our tests."], "caution": "Some of these results are doubtful; see the notes after them.", "values": {"surface_energy_J_per_m2": 2.22, "ionisation_energy_eV": 4.75, "electron_affinity_eV": 3.33, "ionisation_energy_hse06_eV": 5.13, "electron_affinity_hse06_eV": 3.14, "gap_at_face_eV": 0.42, "filled_surface_states_above_valence_top_eV": 0.37, "empty_surface_states_below_conduction_bottom_eV": 0.63, "tensile_surface_stress_averaged_over_directions_N_per_m": -1.4, "outer_atoms_move_out_from_slab_middle_A": {"N": -0.07, "Zr": -0.36}}, "structure": {"cell": {"a": 9.798, "b": 3.282, "c": 10.818}, "sites": [["Zr", "4c", 0.0691, 0.25, 0.1249], ["Zr", "4c", 0.1069, 0.25, 0.5936], ["Zr", "4c", 0.2308, 0.25, 0.8529], ["N", "4c", 0.0059, 0.25, 0.7745], ["N", "4c", 0.2625, 0.25, 0.2151], ["N", "4c", 0.3568, 0.25, 0.4818], ["N", "4c", 0.397, 0.25, 0.9723]], "relaxed_in": "r²SCAN", "starting_structure": "a calculated one from the Materials Project", "slab": {"atoms": 84, "thickness_A": 21.8, "surface_cell": {"a": 3.28, "b": 14.6, "gamma": 90.0}}}, "ground_state": {"method": "r²SCAN", "program": "dft", "energy_above_hull_meV_per_atom": 0, "magnetic_order": "none"}, "notes_on_the_results": {"notes": ["The surface stress isn't converged with thickness: a thinner slab gives -1.8 N/m.", "Another cut of this face, which the learned potential puts about as low or lower, wasn't calculated to the end or failed a check."]}, "run_times": {"this_property": ["The learned potential PET-OMat, first guess at the structure, which DFT may not use (28 atoms): 11 s on 4 vCPUs (AMD EPYC).", "The learned potential PET-OMat, screening and relaxations of candidate slabs, 3 runs (at most 128 atoms): from 71 s (1 face) to 7.0 min (14 faces) on 16 vCPUs (Intel Xeon), summing to 10 min.", "r²SCAN relaxation in a fixed cell, 6 runs (cell with vacuum): from 64 s (28 atoms, 10 k-points, 7 steps) to 6.6 min (84 atoms, 10 k-points, 7 steps) on 16 vCPUs (AMD EPYC), summing to 21 min.", "r²SCAN single point, 13 runs: from 6 s (28 atoms, 108 k-points) to 18 min (168 atoms, 8 k-points, cell with vacuum) on 16 vCPUs (AMD EPYC), summing to 37 min.", "r²SCAN single point, 6 runs: from 10 s (28 atoms, 42 k-points) to 51 s (56 atoms, 8 k-points, cell with vacuum) on 4 vCPUs (AMD EPYC), summing to 2.3 min.", "r²SCAN single point (168 atoms, 36 k-points, cell with vacuum): 15 min on 32 vCPUs (AMD EPYC).", "r²SCAN single point with band energies, 3 runs (bands at 23 k-points, cell with vacuum): from 3.3 min (84 atoms, 18 k-points) to 5.3 min (84 atoms, 14 k-points) on 16 vCPUs, summing to 12 min.", "r²SCAN single point with band energies, 2 runs (28 atoms, bands at 1 k-point): 13 s (48 k-points) and 29 s (24 k-points) on 4 vCPUs (AMD EPYC).", "HSE06 single point with band energies (28 atoms, 48 k-points, bands at 1 k-point): 3.1 min on 16 vCPUs (Intel Xeon).", "HSE06 single point, 3 runs (cell with vacuum): from 3.3 min (28 atoms, 10 k-points) to 48 min (56 atoms, 10 k-points) on 16 vCPUs (AMD EPYC), summing to 67 min.", "Together these used 48 vCPU-hours.", "These runs were for 5 cuts of its faces together."]}}